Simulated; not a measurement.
{"formula": "BaTa2Nb2O6", "space_group": "P4/mmm", "property": "Bader charges", "method": {"name": "r²SCAN, with Bader's analysis of the density", "program": "our DFT code", "known_error": "In our tests on over 100 crystals, our DFT code's and VASP's mean charges of an element differed by 0.01 e in the median, and by about 0.3 e at most, in perchlorates, where our DFT code's match a calculation with all the electrons."}, "notes": ["A Bader charge is not an oxidation state: in a salt it's usually smaller, and in an alloy it also counts how the atoms share the space.", "Our own script averages the atoms' charges, and gives any maximum of the density on a bond between two like atoms of a non-metal or metalloid to those atoms.", "Electrons between the atoms, as in an electride, count as an atom's unless the density has a maximum there.", "The values leave out spin–orbit coupling."], "structure": {"cell": {"a": 4.177, "c": 8.211}, "sites": [["Ba", "1a", 0, 0, 0], ["Ta", "2h", 0.5, 0.5, 0.2539], ["Nb", "2e", 0, 0.5, 0.5], ["O", "1b", 0, 0, 0.5], ["O", "1c", 0.5, 0.5, 0], ["O", "4i", 0, 0.5, 0.2397]], "relaxed_in": "r²SCAN", "starting_structure": "a calculated one, made by putting other elements into a structure from the Materials Project or the Crystallography Open Database and relaxing it with the learned potential PET-OMat"}, "values": {"mean_charges_e": {"Ba": 1.6, "Ta": 1.99, "Nb": 1.22, "O": -1.34}, "mean_basin_volumes_Å3": {"Ba": 21.6, "Ta": 11.9, "Nb": 13.2, "O": 11.9}}, "ground_state": {"method": "r²SCAN", "program": "our DFT code", "energy_above_hull_meV_per_atom": 10, "magnetic_order": "none"}, "run_times": {"this_property": ["Our DFT code, r²SCAN single point with Bader charges (11 atoms, 576 k-points): 22 s on 4 vCPUs (AMD EPYC)."]}}